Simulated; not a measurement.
{"formula": "Y4PdAg2Ga", "space_group": "R-3m", "property": "Bader charges", "method": {"name": "r²SCAN, with Bader's analysis of the density", "program": "our DFT code", "known_error": "In our tests on over 100 crystals, our DFT code's and VASP's mean charges of an element differed by 0.01 e in the median, and by about 0.3 e at most, in perchlorates, where our DFT code's match a calculation with all the electrons."}, "notes": ["A Bader charge is not an oxidation state: in a salt it's usually smaller, and in an alloy it also counts how the atoms share the space.", "Our own script averages the atoms' charges, and gives any maximum of the density on a bond between two like atoms of a non-metal or metalloid to those atoms.", "Electrons between the atoms, as in an electride, count as an atom's unless the density has a maximum there."], "structure": {"cell": {"a": 5.059, "c": 24.832}, "sites": [["Y", "6c", 0, 0, 0.1224], ["Y", "6c", 0, 0, 0.373], ["Pd", "3a", 0, 0, 0], ["Ag", "6c", 0, 0, 0.2469], ["Ga", "3b", 0, 0, 0.5]], "relaxed_in": "r²SCAN", "starting_structure": "a calculated one from the Alexandria database"}, "values": {"mean_charges_e": {"Y": 1.58, "Pd": -1.91, "Ag": -1.44, "Ga": -1.55}, "mean_basin_volumes_Å3": {"Y": 16.7, "Pd": 30.5, "Ag": 28.4, "Ga": 29.3}}, "ground_state": {"method": "r²SCAN", "program": "our DFT code", "energy_above_hull_meV_per_atom": 23, "magnetic_order": "none"}, "run_times": {"this_property": ["Our DFT code, r²SCAN single point with Bader charges (8 atoms, 500 k-points): 20 s on 4 vCPUs (AMD EPYC)."]}}